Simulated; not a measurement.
{"formula": "K5MnCl8", "space_group": "Cmmm", "property": "refractive index and optical absorption", "method": {"name": "r²SCAN+U+rVV10 by independent particles, moved to HSE06's gap, without excitons, local fields, phonons or spin–orbit coupling", "program": "dft", "known_error": "We have no test on magnets, and in our tests on 54 other crystals with direct gaps over 1.2 eV, it missed the refractive index measured below the gap by 3% on average."}, "notes": ["The onsets share the error of HSE06's gap. In our tests on 44 magnetic insulators of 3d metals, HSE06 missed the measured gap, mostly an edge of absorption, by 0.7 eV on average, and was usually too wide.", "Coordinates of k are in the reciprocal axes of the conventional cell.", "The remaining notes are on the crystal's structure and ground state.", "In our tests on five chlorides and bromides, the gap in r²SCAN with a U was up to 1.5 eV too narrow.", "r²SCAN+U+rVV10 can choose the wrong magnetic order, or give one to a crystal that really has none."], "caution": "Some of these results are doubtful; see the notes after them.", "structure": {"cell": {"a": 8.676, "b": 12.358, "c": 8.627}, "sites": [["K", "2a", 0, 0, 0], ["K", "8m", 0.25, 0.25, 0.2537], ["Mn", "2d", 0, 0, 0.5], ["Cl", "4i", 0, 0.246, 0], ["Cl", "4j", 0, 0.2125, 0.5], ["Cl", "8o", 0.191, 0, 0.3097]], "relaxed_in": "r²SCAN+U+rVV10 (U = 1.7 eV on Mn)", "starting_structure": "a calculated one, made by putting other elements into a structure from the Materials Project or the Crystallography Open Database and relaxing it with the learned potential PET-OMat"}, "values": {"refractive_index_at_long_wavelengths": 1.57, "electronic_permittivity": 2.48, "refractive_index_at_589_nm": 1.62, "refractive_index_at_589_nm_by_polarisation": {"along a": 1.65, "along b": 1.54, "along c": 1.66}, "birefringence_at_long_wavelengths": 0.087, "birefringence_at_589_nm": 0.126, "abbe_number": null, "onset_of_direct_absorption_at_1_per_μm_eV": 2.72, "onset_above_band_gap_eV": 0.71, "onset_of_direct_absorption_at_10_per_μm_eV": 3.28, "direct_absorption_at_589_nm_per_μm": 0, "efficiency_of_an_ideal_solar_cell_0.5_μm_thick_by_direct_absorption_percent": 5.1}, "ground_state": {"method": "r²SCAN+U+rVV10", "program": "dft", "energy_above_hull_meV_per_atom": 50, "magnetic_order": "ferromagnetic", "kind_of_order_is_decided_in_this_method": false}, "notes_on_the_results": {"notes": ["Every transition is moved up by 1.11 eV, which makes the least direct gap 2.02 eV, as in HSE06. That is also its band gap, to within 0.02 eV.", "The transition across r²SCAN+U+rVV10's least direct gap, at a point near k = (0.4, 0, 0.5), is forbidden or nearly so: its Kane energy 2|p|²/m is under 0.01 eV. The first transition at that point whose mean Kane energy is 1 eV or more lies 2.69 eV higher.", "Direct absorption that is under 1 per μm, but can still matter in a thick piece, begins at the least direct gap of 2.02 eV.", "The polarisations' onsets lie close together: their spread, from where one reaches 1 per μm to where all do, is 0.02 eV.", "Up to 9 eV, the mean ε₂, smoothed by 0.1 eV, has peaks of 0.85 at 3.3 eV, 2.9 at 4.8 eV, 1.1 at 6.3 eV and 1.6 at 7.7 eV.", "The mean index rises by 0.0550 from 656 to 486 nm, for an Abbe number of 11.2, which doesn't count, since the crystal absorbs at or near those wavelengths.", "Sunlight (AM1.5G) offers 14.4 mA/cm² above the band gap of 2.01 eV, of which a film 500 nm thick on a mirror, with no reflection at its front, absorbs 3.3. With only the radiative loss of a perfect absorber with that gap, a film's efficiency would be 5.1%. That is as uncertain as the absorption near the edge.", "The shift exceeds the gap that it corrects, so the strength of the absorption near the edge is uncertain. Where that absorption is strong, the index is uncertain too, even at long wavelengths. In a magnet one shift for all transitions is crude, and those within an ion's own shell, which colour many such crystals, are missing.", "The remaining notes are on the crystal's structure and ground state.", "The magnetic order is undecided, since the lowest states are too close to rank with confidence. The spins lie 7.5 Å or more apart and hardly couple, so they would be paramagnetic at all but the lowest temperatures."]}, "run_times": {"this_property": ["HSE06 single point with band energies (14 atoms, 3×3×3 k-mesh, bands at 7 k-points, spin-polarised): 56 s on 16 vCPUs (Intel Xeon).", "r²SCAN+U+rVV10 single point with independent-particle optics (14 atoms, 90 k-points, 145 bands, k·p interpolation between the k-points, spin-polarised): 66 s on 16 vCPUs (Intel Xeon).", "r²SCAN+U+rVV10 single point with independent-particle optics (14 atoms, 90 k-points, 1 k-point for the optics, 29 empty bands, spin-polarised): 75 s on 16 vCPUs (Intel Xeon).", "Together these used 53 vCPU-minutes."]}}